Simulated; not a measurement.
{"step": "Al(C2H5)2I* → Al(C2H5)2* + I*", "face": "η₂-CuAl(001)", "about": "Part of a network of reactions for the thermal atomic layer deposition of CuAl on itself. The slab was cut from the crystal at rev-vdW-DF2's lattice (a = 12.064, b = 4.085, c = 6.914 Å), and is 11.3 Å thick, with its lowest 70% of atoms held and Al and Cu outermost. That cell is monoclinic, with β = 124.9°. In rev-vdW-DF2 it had the lowest surface energy of 43 endings of 6 low-index faces that aren't polar, each in its smallest cell, at chemical potentials midway between those of the film's equilibria with its two neighbouring solids. In rev-vdW-DF2's tests of this slab with Cl, CO and an adatom, a finer k-mesh than the energies' moved an energy of adsorption by up to 0.02 eV (1.6%), a wider cell (where the site was the same) by 0.01 eV (1.1%), and more held layers by 0.05 eV (3.6%), where the percentages are of those energies' mean size. The film is taken to be this form of the crystal, though it may grow in another, or be amorphous.", "method": "Plane-wave PAW DFT in our DFT code. rev-vdW-DF2 made the structures and vibrations, from starts that learned potentials proposed, and r²SCAN+rVV10, optB88-vdW and RPBE are single points on those structures. optB88-vdW is close kin to rev-vdW-DF2, so their agreement shows little, and RPBE has no dispersion, so it binds large fragments too weakly. A star marks what is adsorbed. Each fragment is alone in its cell on a clean face, where a film that grows is crowded and rough. Energies are electronic, with no zero-point energy unless they say so. The slab is Al60Cu55, with its lowest 80 atoms held, in a cell of 1.23 nm² by 30 Å, with a dipole correction. Its k-mesh is 2×2 shifted for structures and 3×3 shifted for energies, which are extrapolated from a Gaussian smearing of 0.2 eV. Each energy had a search for lower electronic states. rev-vdW-DF2's also tested for a magnet, and the other methods have spin only where it found one. Wavenumbers are with the slab held still, so by the reduced mass the stretch of a bond to one of its atoms is too low, by up to about half where that atom is much the lighter. Reactants and products are each at their lowest found, and apart, from runs that aren't among those timed here. Free molecules and solids were relaxed in rev-vdW-DF2 too, in cells and meshes of their own, and each method has one cutoff for them and the slab. Atoms count as bonded within 1.22 times the sum of their covalent radii plus 0.1 Å, and hollows of different stacking aren't told apart.", "search": "The learned potential PET-MAD began 18 scans and 40 guesses with the bonds half made, and refined the lowest, which it also tried at 24 other places. Another learned potential climbed from 32 copies of the lowest tops. DFT tried 5 of the lowest paths, and a lower one may exist. Moves between sites and conformers are taken to be faster than the step. One calculator jumped between all these structures, which is the likely cause of any warning on its trajectory's energy.", "known_errors": ["Against 15 barriers of small molecules on Ru, Rh, Ir and NiAl, derived from measurements (three are those of functionals that match molecular beams, one of them RPBE), the mean absolute error was 0.41 eV (46% of the mean size) in rev-vdW-DF2, 0.50 (55%) in r²SCAN+rVV10, 0.35 (39%) in optB88-vdW and 0.16 (18%) in RPBE. On average rev-vdW-DF2 put the 7 from the gas 0.56 eV (77%) too low, the 5 splittings on the surface 0.29 eV (31%) too low and the 3 recombinations 0.28 eV (22%) too high. In rev-vdW-DF2, 29 differences between them of over 0.2 eV (0.87 on average) were 58% off, and 86% had the right sign. So rev-vdW-DF2 missed our pass mark (0.2 eV and 25%, with differences under 50% off and 85% right in sign). RPBE met it. Trends between faces are barely tested. No measured case had a halogen, a precursor or a large ligand, or was on Mo or a silicide.", "In all 26 whole reactions that were checked against tabulated enthalpies (of metal halides, carbonyls and RuO₄), all four methods put the way from the gaseous precursor to the film too far uphill, by a mean 1.6 to 1.9 eV a molecule (47% to 57% of the mean size). Their spread doesn't show this error, and how it's shared among the steps is unknown.", "A random 162 steps were searched again on PET-MAD alone, about three times as hard and from another seed. In rev-vdW-DF2 its top was over 0.1 eV lower (about 14% of a typical barrier) in 24, and that much higher in 11. Only 10 of the lower ones were converged saddles that lead to the products, and those were at most 0.5 eV lower.", "As a test of the program alone, VASP made r²SCAN+rVV10 single points on the same structures for 1099 steps of smaller fragments without spin. Its barriers differed from our DFT code's by a mean 0.004 eV (0.6% of their mean size), and by at most 0.03."], "outcome": "The top is a saddle that was converged on DFT's forces, with a negative curvature along its mode. DFT relaxations from its two sides gave the structures before and after it. Those could stop at 0.05 eV/Å, so either may be a shelf and no true minimum.", "top_above_the_reactants_eV": {"rev-vdW-DF2": 0.39, "r²SCAN+rVV10": 0.42, "optB88-vdW": 0.39, "RPBE": 0.36, "range": "0.06 eV, 15% of their mean size (0.03 eV without RPBE)"}, "top_above_the_free_molecule_eV": {"rev-vdW-DF2": -1.51, "r²SCAN+rVV10": -1.64, "optB88-vdW": -1.59, "RPBE": -0.34, "range": "1.30 eV, 102% of their mean size (0.13 eV without RPBE)", "signs": "agree"}, "reaction_energy_eV": {"rev-vdW-DF2": 0.04, "r²SCAN+rVV10": 0.11, "optB88-vdW": 0.05, "RPBE": -0.01, "range": "0.12 eV, of values near zero (0.07 eV without RPBE)", "signs": "too near zero to tell"}, "rates": {"about": "By transition-state theory, at kT/h over the highest in free energy of the top and the two sides, with no tunnelling, diffusion or count of equivalent paths. Where two fragments meet, a constant is per site, and is to be multiplied by both coverages. The adsorbate's atoms vibrate harmonically on a rigid slab, with imaginary modes and those under 50 cm⁻¹ raised to that, which understates the entropy of what is loosely bound.", "°C": [200, 300, 400], "forward": {"rev-vdW-DF2_zero_point_change_to_the_top_eV": -0.01, "rev-vdW-DF2_prefactor_over_the_top_at_300_°C_per_s": "6.2e+12", "log10_rate_constant_per_s": {"rev-vdW-DF2": [8.7, 9.5, 10.0], "r²SCAN+rVV10": [8.4, 9.2, 9.7], "optB88-vdW": [8.8, 9.5, 10.0], "RPBE": [9.1, 9.8, 10.2], "range": [0.7, 0.6, 0.5], "range_without_RPBE": [0.4, 0.3, 0.3]}}, "backward": {"rev-vdW-DF2_zero_point_change_to_the_top_eV": -0.01, "rev-vdW-DF2_prefactor_over_the_top_at_300_°C_per_s": "4.5e+12", "log10_rate_constant_per_s": {"rev-vdW-DF2": [9.0, 9.7, 10.1], "r²SCAN+rVV10": [9.4, 10.0, 10.4], "optB88-vdW": [9.2, 9.8, 10.2], "RPBE": [8.9, 9.5, 10.0], "range": [0.5, 0.5, 0.4], "range_without_RPBE": [0.4, 0.3, 0.3]}}, "from_the_gas": {"about": "Of an ideal gas that is trapped at every collision, and then either leaves or takes this step, on 15 sites a nm².", "collisions_per_site_and_s_at_10_Pa": [5500.0, 5000.0, 4600.0], "log10_chance_per_collision": {"rev-vdW-DF2": [0.0, 0.0, 0.0], "r²SCAN+rVV10": [0.0, 0.0, 0.0], "optB88-vdW": [0.0, 0.0, 0.0], "RPBE": [-2.2, -2.7, -3.0], "range": [2.2, 2.7, 3.0], "range_without_RPBE": [0.0, 0.0, 0.0]}}}, "in_rev-vdW-DF2": {"apart": {"Al(C2H5)2I*": "Al to 1 Al and 1 Cu; C to 1 Al; I to 1 Al", "Al(C2H5)2*": "Al to 3 Al and 2 Cu; C to 1 Al", "I*": "I to 2 Al"}, "along_the_path": {"before": {"eV_against_the_top_on_the_structures_mesh": -0.27, "parting_Al1–I16_Å": 2.79, "bonded": "Al to 1 Al and 1 Cu; C to 1 Al; I to 1 Al"}, "top": {"eV_against_the_top_on_the_structures_mesh": 0.0, "parting_Al1–I16_Å": 4.11, "bonded": "Al to 1 Al and 1 Cu; C to 1 Al; I to 2 Al"}, "after": {"eV_against_the_top_on_the_structures_mesh": -0.03, "parting_Al1–I16_Å": 5.0, "bonded": "Al to 2 Al and 1 Cu; C to 1 Al; I to 2 Al"}}, "at_the_top": {"bonds_to_the_slab_Å": {"Al1–Cu(s)": [2.32], "Al1–Al(s)": [2.66], "C9–Al(s)": [2.33], "I16–Al(s)": [2.75, 3.17]}, "own_bonds_Å": {"Al1–C2": 1.98, "C2–C5": 1.53, "Al1–C9": 2.11, "C9–C12": 1.54}, "bader_charge_e": -0.35, "bader_charges_e": {"Al1": 1.89, "C2": -0.66, "C5": 0.03, "C9": -0.84, "C12": 0.02, "I16": -0.7}, "work_function_eV": {"clean": 4.09, "with_it": 3.93}, "d_band_centre_of_the_bonded_atoms_when_clean_eV": -3.45, "largest_move_of_a_slab_atom_Å": 0.26, "wavenumbers_cm-1": "7 24 37 52 65 75 94 99 110 118 141 168 210 250 254 281 427 492 566 609 871 893 929 939 956 987 1156 1166 1198 1210 1359 1361 1364 1387 1416 1441 1445 1452 2858 2895 2908 2911 2921 2953 2969 2973 2984 2991", "structure_Å": "Al1 0.00 0.00 2.12; C2 0.08 -0.89 3.88; H3 0.64 -0.26 4.59; H4 -0.95 -0.94 4.26; C5 0.69 -2.30 3.80; H6 0.68 -2.80 4.78; H7 0.15 -2.94 3.10; H8 1.74 -2.26 3.46; C9 -0.52 2.03 2.41; H10 -1.28 1.76 3.16; H11 -1.04 2.85 1.87; C12 0.74 2.63 3.06; H13 1.44 3.01 2.29; H14 0.49 3.48 3.71; H15 1.31 1.90 3.67; I16 4.08 0.30 2.44; Cu(s) 0.23 -0.76 -0.06; Al(s) -0.84 1.58 0.15; Al(s) 5.96 1.07 0.02; Al(s) 2.72 -0.51 0.20"}}, "notes": ["No barrier was sought between the gas and its adsorbed state."], "doubts": ["Some of these results are doubtful; see the notes after them."], "notes_on_the_results": {"doubts": ["On a rigid slab the saddle has no imaginary mode, so its lowest one is left out of the rates."]}, "run_times": ["a search for a fragment's poses with the learned potential PET-MAD (131 atoms): 1,241 s on 16 vCPUs (AMD EPYC).", "a search for a step's saddles with the learned potential PET-MAD (131 atoms): 1,718 s on 16 vCPUs (Intel Xeon).", "rev-vdW-DF2 search for a saddle and its ends in our DFT code, with the learned potential PET-MAD choosing the steps, 2 runs (131 atoms): 1,395 to 2,230 s each on 16 vCPUs (Intel Xeon).", "rev-vdW-DF2 relaxation of a slab in our DFT code (115 atoms): 109 s on 16 vCPUs (Intel Xeon).", "rev-vdW-DF2 single point on a slab in our DFT code, with a search for lower electronic states, 3 runs (115 to 131 atoms): 36 to 606 s each on 16 vCPUs (AMD EPYC).", "r²SCAN+rVV10 single point on a slab in our DFT code, with a search for lower electronic states, 2 runs (115 to 131 atoms): 228 to 368 s each on 16 vCPUs (AMD EPYC, Intel Xeon).", "optB88-vdW single point on a slab in our DFT code, with a search for lower electronic states, 2 runs (115 to 131 atoms): 113 to 135 s each on 16 vCPUs (Intel Xeon).", "RPBE single point on a slab in our DFT code, with a search for lower electronic states, 2 runs (115 to 131 atoms): 85 to 165 s each on 16 vCPUs (AMD EPYC, Intel Xeon).", "searches for saddles and their ends with a learned potential, and not DFT (131 atoms): 43 s on one shared H100.", "rev-vdW-DF2 force constants of an adsorbate by finite differences in our DFT code, 3 runs (131 atoms): 866 to 1,406 s each on 16 vCPUs (AMD EPYC, Intel Xeon)."]}